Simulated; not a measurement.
{"formula": "CaCu2F8", "space_group": "I422", "property": "band gap", "method": {"name": "HSE06, without phonons or spin–orbit coupling, but for the values that name the coupling", "program": "dft", "known_error": "In our one test on a compound with trivalent Cu, Ag or Au, the mixed-valent AgO, HSE06's gap was a few tenths of an eV narrower than the measured one, though it often overstates other metals' gaps between d levels."}, "notes": ["If this gap lies between the filled and the empty d levels of Cu, HSE06 may overstate it, since in pyrite it sets such levels over 1 eV farther apart than GW does (Zhang and Jiang, 2021, Front. Chem. 9, 747972).", "Coordinates of k are in the reciprocal axes of the conventional cell."], "values": {"band_gap_eV": 3.85, "gap_type": "indirect", "valence_top_at": "zone-boundary point k = (0, 0, 1)", "conduction_bottom_at": "zone-boundary point k = (0.5, 0.5, 0)", "least_direct_gap_eV": 4.0, "least_direct_gap_at": "zone-boundary point k = (0.5, 0.5, 0)", "band_gap_with_spin_orbit_eV": 3.83}, "structure": {"cell": {"a": 5.328, "c": 10.213}, "sites": [["Ca", "2a", 0, 0, 0], ["Cu", "4d", 0, 0.5, 0.25], ["F", "16k", 0.1607, 0.327, 0.8698]], "relaxed_in": "r²SCAN", "starting_structure": "a calculated one from the Alexandria database"}, "ground_state": {"method": "r²SCAN", "program": "dft", "energy_above_hull_meV_per_atom": 75, "band_gap_eV": 1.76, "magnetic_order": "none"}, "notes_on_the_results": {"notes": ["The gap with spin–orbit coupling is HSE06's, less the 0.02 eV that the coupling takes from the gap in r²SCAN on this structure.", "In hindsight, the test on AgO probably shows no error of HSE06's.", "The remaining notes are on the crystal's structure and ground state.", "The crystal's relaxation began in space group I222 with 11 atoms in the primitive cell, and ended within 0.03 Å of the higher symmetry of space group I422."]}, "run_times": {"this_property": ["HSE06 single point with band energies (11 atoms, 75 k-points, bands at 5 k-points): 31 s on 16 vCPUs (AMD EPYC).", "r²SCAN+SOC single point with band energies (11 atoms, 72 k-points, with a search for the band edges over many further k-points): 25 s on 16 vCPUs (AMD EPYC).", "Together these used 15 vCPU-minutes.", "Of these, the runs added for a study of the band edges with spin–orbit coupling (methods run: r²SCAN+SOC) used 6.7 vCPU-minutes.", "A calculation may also rest on runs that weren't added for it."]}}